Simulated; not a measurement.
{"series": "Pairs of a vacancy of Se with a defect on a site of Zn in zinc-blende ZnSe, at the charge +1", "what_changes": "the partner", "about": "These values are gathered from the members' own records, and the series may have further members that aren't given here. A pair of members is compared in the methods that have both. The methods disagree on it if two put it in opposite orders, each by more than any stated margin, and it's otherwise too close to tell if one is within that margin. Signs are counted likewise. A percentage is null where the mean size is within the margin. Agreement between methods doesn't show that they're right.", "quantities": [{"quantity": "the relaxation volume with the Fermi level tied to the conduction band's edge, in Å³", "methods_and_checks": ["Plane-wave PAW DFT, from supercells' stresses, with each method on its own lattice. Against measurements, and as a share of their mean size, HSE06 missed the volumes of 12 dopants in Si, Ge, GaAs and diamond by 20% on average, the pressure shifts of 16 levels in Si, Ge, GaAs and InP by 19%, and the traceless dipoles of 6 defects in Si and diamond by 26%, with every clear sign right. Most of those levels' shifts are largely the band's own. No other host was checked, and so no oxide or nitride."], "members": [{"member": "In on a site of Zn", "HSE06": 18.9, "DD-r²SCAN": 17.1, "r²SCAN": 16.3}, {"member": "Li on a site of Zn", "HSE06": 29.6, "DD-r²SCAN": 28.7, "r²SCAN": 28.0}, {"member": "a vacancy of Zn", "HSE06": 20.0, "DD-r²SCAN": 18.5, "r²SCAN": 14.7}], "agreement": {"margin": 0.7, "all methods": {"on_each_member's_sign": {"agree": 3, "disagree": 0}, "on_each_pair's_order": {"agree": 2, "disagree": 1}}, "DD-r²SCAN against HSE06": {"on_each_member's_sign": {"agree": 3, "disagree": 0}, "on_each_pair's_order": {"agree": 3, "disagree": 0}, "mean_difference": -1.4, "mean_absolute_difference_as_percent_of_the_mean_size": 6.1, "mean_absolute_difference_in_changes_between_members_as_percent_of_their_mean_size": 8.4}, "r²SCAN against HSE06": {"on_each_member's_sign": {"agree": 3, "disagree": 0}, "on_each_pair's_order": {"agree": 2, "disagree": 1}, "mean_difference": -3.17, "mean_absolute_difference_as_percent_of_the_mean_size": 13.9, "mean_absolute_difference_in_changes_between_members_as_percent_of_their_mean_size": 34.6}}}]}